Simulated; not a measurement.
{"formula": "LaPtZn3", "space_group": "Cmcm", "property": "surface energy and work function", "of": {"face": "(1 0 1)", "termination": "Zn, with LaPtZn at 0.10 Å beneath it as cut"}, "method": {"name": "r²SCAN on a slab", "program": "dft", "known_error": "In our r²SCAN tests, work functions were 0.2 eV too low on average and up to 0.7 (37 faces of 16 crystals), and five elements' mean surface energies within 21% of measurement; compounds' are untested."}, "notes": ["The surface stress is rough: in our test on one face of a metal, it went from 0.8 to 1.9 N/m with the mesh and the thickness.", "The cut breaks 17.8 La–Zn (3.27 to 3.53 Å), 8.9 La–Pt (3.02 to 3.51 Å), 6.7 Zn–Zn (2.55 to 2.60 Å) and 4.5 Pt–Zn (2.57 Å) bonds per nm², for the two new faces together.", "The slab is bare and stoichiometric. A learned potential (PET-OMat) chose its cut and starting positions, from which r²SCAN relaxed it. A reconstruction may have been missed, and no other thickness was tried.", "The values leave out spin–orbit coupling."], "values": {"surface_energy_J_per_m2": 1.16, "work_function_eV": 3.81, "tensile_surface_stress_averaged_over_directions_N_per_m": 0.6, "outer_atoms_move_out_from_slab_middle_A": {"Zn": 0.01}}, "structure": {"cell": {"a": 5.74, "b": 10.282, "c": 6.584}, "sites": [["La", "4c", 0, 0.2361, 0.25], ["Pt", "4c", 0, 0.6446, 0.25], ["Zn", "4c", 0, 0.8881, 0.25], ["Zn", "8e", 0.2736, 0, 0]], "relaxed_in": "r²SCAN", "starting_structure": "a calculated one from the Alexandria database", "slab": {"atoms": 60, "thickness_A": 13.0, "surface_cell": {"a": 8.73, "b": 10.28, "gamma": 90.0}}}, "ground_state": {"method": "r²SCAN", "program": "dft", "energy_above_hull_meV_per_atom": 24, "magnetic_order": "none"}, "notes_on_the_results": {"notes": ["Another cut of this face gives 1.31 J/m²."]}, "run_times": {"this_property": ["The learned potential PET-OMat, first guess at the structure, which DFT may not use (10 atoms): 9 s on 4 vCPUs (Intel Xeon).", "The learned potential PET-OMat, screening and relaxations of candidate slabs, 3 runs (at most 112 atoms): from 67 s (1 face) to 5.8 min (13 faces) on 16 vCPUs (AMD EPYC), summing to 8.1 min.", "r²SCAN relaxation in a fixed cell, 5 runs (cell with vacuum): from 36 s (30 atoms, 49 k-points, 5 steps) to 9.3 min (60 atoms, 20 k-points, 9 steps) on 16 vCPUs, summing to 15 min.", "r²SCAN single point, 9 runs: from 14 s (10 atoms, 10×10×10 k-mesh) to 6.6 min (60 atoms, 60 k-points, cell with vacuum) on 16 vCPUs, summing to 17 min.", "Together these used 11 vCPU-hours.", "These runs were for 5 cuts of its faces together."]}}